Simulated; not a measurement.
{"formula": "Na3Y3NpS8", "space_group": "R-3m", "property": "Bader charges", "method": {"name": "r²SCAN, with Bader's analysis of the density", "program": "our DFT code", "known_error": "In our tests on over 100 crystals, our DFT code's and VASP's mean charges of an element differed by 0.01 e in the median, and by about 0.3 e at most, in perchlorates, where our DFT code's match a calculation with all the electrons."}, "notes": ["Sites are numbered by element in the order of the structure's list, and are given only where an element's atoms differ by 0.05 e or more.", "A Bader charge is not an oxidation state: in a salt it's usually smaller, and in an alloy it also counts how the atoms share the space.", "Our own script averages the atoms' charges, and gives any maximum of the density on a bond between two like atoms of a non-metal or metalloid to those atoms.", "The values leave out spin–orbit coupling.", "The remaining notes are on the crystal's structure and ground state.", "A partly filled 5f shell has several states in r²SCAN, and a calculation can end in one that is up to 0.1 eV per atom above the lowest, with another gap and another ranking of the magnetic orders.", "The ground state's moments on neptunium are the spins alone, without the orbital moments that spin–orbit coupling brings. The real moments on neptunium, and their order, may be quite different, or they may vanish.", "r²SCAN puts the filled 5f levels of neptunium too high and the empty ones too low, so the real gap may be much wider than r²SCAN's.", "With spin–orbit coupling a gap in r²SCAN is usually too narrow, so it needn't be nearer the real one than the gap without.", "r²SCAN can choose the wrong magnetic order, or give one to a crystal that really has none."], "structure": {"cell": {"a": 7.976, "c": 19.901}, "sites": [["Na", "9d", 0.5, 0, 0.5], ["Y", "9e", 0.5, 0, 0], ["Np", "3a", 0, 0, 0], ["S", "6c", 0, 0, 0.2574], ["S", "18h", 0.164, 0.836, 0.0741]], "relaxed_in": "r²SCAN", "starting_structure": "a calculated one from the Alexandria database"}, "values": {"mean_charges_e": {"Na": 0.87, "Y": 2.04, "Np": 2.03, "S": -1.34}, "charges_of_unlike_sites_e": {"S1": -1.45, "S2": -1.31}, "mean_basin_volumes_Å3": {"Na": 9.5, "Y": 14.5, "Np": 18.8, "S": 34.0}}, "ground_state": {"method": "r²SCAN", "program": "our DFT code", "energy_above_hull_meV_per_atom": 14, "magnetic_order": "antiferromagnetic"}, "run_times": {"this_property": ["Our DFT code, r²SCAN single point with Bader charges (30 atoms, 60 k-points, spin-polarised): 46 s on 16 vCPUs (AMD EPYC)."]}}